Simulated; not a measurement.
{"capacitor": "A film of wurtzite AlN (0001), 8 cation planes thick, at the polar bulk's lattice, between B-ended ZrB₂(0001) electrodes", "model": "It's a periodic stack at 0 K, which starts as one domain with abrupt, coherent interfaces, though the search may move their outermost anions. One slab of the electrode joins the film's top to the next image's bottom, which shorts the capacitor. The cell's area is 8.3 Å², each plane has 1 of the film's cations, and the electrodes are strained onto it. Unless a change is named, the film starts stoichiometric, in whole bilayers. Polarisation is counted from the flat, layered form's, so it points to the metal-polar face.", "method": "Plane-wave PAW DFT in VASP 6.6.1 at 520 eV, with 16 irreducible k-points, Gaussian smearing of 0.15 eV and no spin. For each face the learned potential PET-MAD proposed structures, from a basin-hopping search of the registry and the outermost atoms' places, at one orientation of the electrode. Where it found several low ones, they were ranked by three DFT steps each, in a film of 6 cation planes whose middle was held as in the bulk. The whole stack's atoms and its third cell vector were then relaxed in r²SCAN+rVV10, with PET-MAD proposing the steps. Every other method is a single point on that structure. A barrier is the distance from the Fermi level to the film's band edge, extrapolated to its outermost cations along the straight line of the electrostatic potential at its middle's atoms, whose slope is the field. In a polar (001) fluorite that line is fitted with a tail from each face, which falls to 31% a plane, so its field is the one that the middle would have without the faces' distortions. r²SCAN+rVV10's edges are those of a crystal that repeats the film's middle, on a Γ-centred mesh and without spin–orbit coupling. Each other method's edges are those, moved by its difference from r²SCAN+rVV10 in the bulk. r²SCAN+rVV10, PBEsol, LDA and RPBE, whose gaps are too small, are each self-consistent in the whole stack, as is TASK, whose gap is wider. The values with HSE06's edges keep r²SCAN+rVV10's potential and Fermi level in the stack. The polarisation is the Berry phase of the crystal that repeats the middle, and the displacement field adds the electrons' response to the film's field, by PBEsol's optical permittivity. A layer's offset is null where it lacks a fifth or more of the bulk's anions. A contact is a pair within 1.2 times the sum of its covalent radii, and isn't a bond where anions lie between two metals.", "known_errors": "These ideal interfaces miss our marks against measured ones, which are rough, oxidised and full of defects. Our 52 barriers with HSE06's edges are a mean of 0.6 eV (28%) off, counting three that we couldn't calculate as wholly wrong, and their changes between electrodes 0.47 eV (94%), with 71% of signs right. In GaN the Fermi level always came out too near the valence band, by up to 1.2 eV. In our own tests, HSE06 in the whole stack differed from its edges alone by a mean of 0.15 eV, and by up to 0.7 (25%). An electrode twice as thick moved two stacks' barriers by up to 0.07 eV (3%), and Quantum ESPRESSO matched VASP's PBEsol barriers to a mean of 0.01 eV (under 1%). The barriers' changes on switching also miss our mark. Eight are a mean of 0.7 eV (130%) from measured ones, which is worse than guessing no change. SrRuO₃'s screening length on BaTiO₃ is 2.1 and 3.4 times two measured ones. An electrode twice as thick moved two stacks' changes by 0.05 eV (14 and 10%). Faces of nearly the same energy can have very different barriers, and the search can miss a lower one. Between HfO₂, Hf₀.₅Zr₀.₅O₂ and ZrO₂ on one electrode, beyond the usual shift between those films, 30% of the barriers differed by over 0.25 eV (14% of their mean), and the worst by 2.5 eV, which can reverse the change on switching. So such a difference may come from the face that was found, and not from the film or electrode.", "numerical_checks": "The relaxation took 3 DFT points, and left a largest force of 0.023 eV/Å. A single point with spin ended with no moment over 0.05 µB. A finer k-mesh moves PBEsol's barriers by up to 0.092 eV (2.2% of its gap), and the voltage across the film from 1.326 to 1.386 V (by 5%).", "the_film's_bulk": {"lattice": "stress-free", "atoms_in_its_cell": 4, "that_cell's_r²SCAN+rVV10_edges_A": [3.101, 3.101, 4.968], "angles_deg": [90.0, 90.0, 120.0], "gaps_eV": {"r²SCAN+rVV10": 4.93, "PBEsol": 4.22, "LDA": 4.32, "RPBE": 4.34, "TASK": 6.01, "HSE06": 5.67}, "the_polar_phase's_r²SCAN+rVV10_polarisation_across_the_film_uC_per_cm2": 135.2, "its_PBEsol_optical_permittivity": 4.7}, "the_electrodes": {"crystal": "AlB₂-type ZrB₂", "face": "B-ended ZrB₂(0001)", "r²SCAN+rVV10_bulk_a_b_c_A": [3.165, 3.165, 3.546], "principal_strains_to_fit_the_film_percent": [-2.0, -2.0], "atomic_planes": 7, "atoms_in_its_first_plane": {"B": 2}}, "on_switching": {"about": "The downward state is the upward one inverted. Each polarity has its own lowest interfaces, so these include any change in their bonding or registry, which a real electrode may not follow. The effective screening length is ε₀ times the barrier's change over the displacement field's, and is negative where that bonding outweighs the imperfect screening.", "either_electrode": {"electron_barrier_with_the_polarisation_pointing_away_less_towards_it_eV": {"r²SCAN+rVV10": -1.4, "PBEsol": -1.33, "LDA": -1.29, "RPBE": -1.34, "TASK": -1.54, "the_methods_agree_in_sign": "yes", "PBEsol_on_a_finer_k-mesh": -1.39}, "r²SCAN+rVV10_effective_screening_length_A": -0.044}}, "polarised_upwards": {"outcome": "It stays polar, with 102% of the bulk's polarisation across its middle.", "between_the_outermost_cation_planes_A": 17.44, "barriers_at_the_bottom_and_top_eV": {"HSE06's edges on r²SCAN+rVV10's line-up": {"for_electrons": [2.19, 3.59], "for_holes": [3.52, 2.12]}, "r²SCAN+rVV10": {"for_electrons": [2.1, 3.5], "for_holes": [2.87, 1.47]}, "PBEsol": {"for_electrons": [1.68, 3.0], "for_holes": [2.59, 1.26]}, "LDA": {"for_electrons": [1.79, 3.08], "for_holes": [2.57, 1.28]}, "RPBE": {"for_electrons": [1.76, 3.1], "for_holes": [2.62, 1.28]}, "TASK": {"for_electrons": [2.85, 4.4], "for_holes": [3.2, 1.66]}, "PBEsol_on_a_finer_k-mesh": {"for_electrons": [1.71, 3.1], "for_holes": [2.55, 1.17]}}, "upward_field_in_the_film_MV_per_cm": {"r²SCAN+rVV10": 8.0, "PBEsol": 7.6, "LDA": 7.4, "RPBE": 7.7, "TASK": 8.8}, "r²SCAN+rVV10_in_the_middle": {"upward_polarisation_of_its_structure_at_no_field_uC_per_cm2": 138.4, "upward_displacement_field_uC_per_cm2": 141.8, "strain_across_the_film_percent": 0.1}, "r²SCAN+rVV10_cation_planes_from_the_bottom": {"height_A": [0.0, 2.5, 4.99, 7.47, 9.96, 12.45, 14.94, 17.44], "cations'_offset_above_their_layer's_anions_A": [0.58, 0.61, 0.61, 0.6, 0.6, 0.6, 0.61, 0.62], "that_offset_in_the_bulk_A": [0.59, 0.59, 0.59, 0.59, 0.59, 0.59, 0.59, 0.59], "states_at_the_Fermi_level_per_eV_and_cation": [0.0046, 0.00032, 1.9e-05, 1.3e-06, 2.9e-06, 3.7e-05, 0.00059, 0.0049], "cations'_mean_Bader_charge_e": [2.4, 2.4, 2.4, 2.4, 2.4, 2.4, 2.4, 2.36]}, "r²SCAN+rVV10_interfaces": {"bottom": {"outermost_cations_to_the_electrode's_first_plane_A": 2.42, "that_plane's_buckling_A": 0.44, "outermost_non-metals'_heights_beyond_those_cations_A": {"N": [0.58]}, "contacts_from_the_film_to_the_electrode": [{"pair": "N–B", "per_nm2": 12.0, "shortest_and_mean_A": [1.61, 1.61]}], "Bader_charge_of_the_electrode's_nearer_half_e_per_nm2": 5.64, "outermost_non-metals'_mean_Bader_charges_e": {"N": -2.29}, "search": "PET-MAD relaxed 192 structures, and DFT tried 2. In J/m² over the chosen one they had 0.10, 0.00 in r²SCAN+rVV10, roughly, and -0.07, 0.00 on PET-MAD."}, "top": {"outermost_cations_to_the_electrode's_first_plane_A": 2.21, "that_plane's_buckling_A": 0.02, "outermost_non-metals'_heights_beyond_those_cations_A": {"N": [-0.62]}, "contacts_from_the_film_to_the_electrode": [{"pair": "Al–B", "per_nm2": 12.0, "shortest_and_mean_A": [2.22, 2.22]}], "Bader_charge_of_the_electrode's_nearer_half_e_per_nm2": -6.73, "outermost_non-metals'_mean_Bader_charges_e": {"N": -2.39}, "search": "Of 192 structures relaxed on PET-MAD, no other was distinct and low enough to try in DFT."}}, "r²SCAN+rVV10_structure": {"formula": "Al8N8B8Zr3", "cell_A": [[3.101, 0.0, 0.0], [-1.55, 2.685, 0.0], [0.0, 0.006, 32.704]], "atoms_x_y_z_A": "B 0.00 1.79 -5.95; B 1.55 0.90 -5.93; Zr -1.55 2.68 -4.07; B 0.00 1.79 -2.63; B 1.55 0.89 -2.20; N 1.55 0.89 -0.58; Al -1.55 2.68 0.00; N 1.55 2.68 1.89; Al 1.55 0.89 2.50; N 1.55 0.89 4.38; Al 1.55 2.68 4.99; N 1.55 2.68 6.87; Al 1.55 0.89 7.47; N 1.55 0.89 9.36; Al 1.55 2.68 9.96; N 1.55 2.68 11.84; Al 1.55 0.89 12.45; N 1.55 0.89 14.33; Al 1.55 2.68 14.94; N -1.55 2.68 16.82; Al 1.55 0.89 17.44; B -0.01 1.80 19.64; B 1.54 0.90 19.66; Zr 3.09 0.01 21.40; B 0.00 1.80 23.18; B 1.54 0.90 23.19; Zr 3.10 0.01 24.97"}}, "run_times": ["r²SCAN+rVV10 relaxation of the film's bulk crystal in VASP (4 atoms): 126 s on 32 vCPUs (AMD EPYC).", "r²SCAN+rVV10, PBEsol, LDA, RPBE, TASK band edges of the film's bulk crystal in VASP (4 atoms): 22 s on 32 vCPUs (AMD EPYC).", "HSE06 band edges of the film's bulk crystal in VASP (4 atoms): 49 s on 32 vCPUs (AMD EPYC).", "r²SCAN+rVV10 Berry phases and PBEsol optical permittivity of the film's bulk crystal in VASP (4 atoms): 206 s on 32 vCPUs (Intel Xeon).", "r²SCAN+rVV10 relaxation of an electrode's bulk crystal in VASP (3 atoms): 338 s on 16 vCPUs (AMD EPYC).", "search for an interface's structure with the learned potential PET-MAD, 2 runs (19 atoms): 91 to 97 s each on 32 vCPUs (Intel Xeon).", "first relaxation of a capacitor with the learned potential PET-MAD, 3 runs (23 to 27 atoms): 9 to 13 s each on 8 vCPUs (AMD EPYC, Intel Xeon).", "r²SCAN+rVV10 relaxation of a capacitor in VASP, with steps from PET-MAD, 3 runs (23 to 27 atoms): 180 to 313 s each on 32 vCPUs (AMD EPYC, Intel Xeon).", "r²SCAN+rVV10 single point of a capacitor in VASP, with Bader charges by critic2 (27 atoms): 122 s on 32 vCPUs (AMD EPYC).", "PBEsol, LDA, RPBE single points of a capacitor in VASP (27 atoms): 93 s on 32 vCPUs (AMD EPYC).", "PBEsol single point of a capacitor in VASP (27 atoms): 131 s on 32 vCPUs (AMD EPYC).", "r²SCAN+rVV10 single point of a capacitor with spin in VASP (27 atoms): 155 s on 32 vCPUs (Intel Xeon).", "TASK single point of a capacitor in VASP (27 atoms): 91 s on 32 vCPUs (AMD EPYC).", "r²SCAN+rVV10 band edges and Berry phase of a crystal that repeats the film's middle in VASP (4 atoms): 42 s on 32 vCPUs (AMD EPYC)."]}